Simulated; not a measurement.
{"title": "The residual resistivity of PtSi (MnP type) with Pt on sites of Si, 12.0 for each 100 of all its sites, which is 24% of its Si sites", "composition, at.%": {"Si": 38.0, "Pt": 62.0}, "the perfect crystal": "PtSi (MnP type), Pnma (62)", "series": ["The residual resistivity of PtSi (MnP type) with Pt on sites of Si", "The residual resistivity of PtSi (MnP type) with defects, about 12 for each 100 of all the crystal's sites", "The residual resistivity of silicides with the other element on sites of Si, about 12 for each 100 of all the crystal's sites"], "method": "The Kubo–Greenwood formula, summed by our own script on the levels and velocities of plane-wave PAW DFT in VASP 6.6.1, in r²SCAN, PBEsol and LDA, all on structures that PBEsol relaxed at 400 eV on 2×2×2 k-points. Each method has one self-consistent run on each cell, on 8 other inequivalent k-points, at 400 eV, with a Gaussian smearing of 0.1 eV and the PBE PAW datasets Si and Pt. The runs have no spin, and no moments were tried. A periodic cell conducts perfectly by itself, so each one's conductivity, as a mean over directions, was summed with an added scattering rate η of 0.1 to 0.5 eV (a Lorentzian's half width), and fitted to 1/(ρ + aη) + cη. The result is the cells' mean ρ, and the extrapolation is our own. The atoms are at rest, so it leaves out phonons, as well as grain boundaries, surfaces, spin–orbit coupling and localisation beyond the cell.", "structures found by": "Three supercells of different shapes each had 100 Si and 100 Pt sites. In each, 24 random Si atoms were replaced by Pt. Each cell was shaken and relaxed on the learned potential PET-MAD, and PBEsol then relaxed its atoms and its cell. The disorder is frozen in, and wasn't annealed. We didn't calculate whether the crystal would hold so much, or would hold it in this form, so a real film may instead have other defects, clusters or a second phase.", "our tests": "We compared about 680 of our results with about 3 defects for each 100 sites, in PBEsol, with the dilute limit by another method and program, which they needn't match exactly. In hosts with ample carriers, about 530 defects with no spin gave a median of 0.99 times that limit, with four fifths between 0.78 and 1.22 times, and all between 0.3 and 2.5. Another 70 weak scatterers, whose limit is under 5 µΩ·cm, gave 0.8 to 2.3 times, and 34 that were run with spin 0.2 to 1.9. In semimetals and other hosts with few carriers, 46 gave 0.1 to 3.3 times. That leaves out the cases that we call unresolved and ten whose guests lay in another place, and no larger amount was compared. The functionals share these errors, so their spread is no bound on them.", "lab check": "This method narrowly passed its lab check on crystals. r²SCAN (or PBEsol, for three with moments) was off by a factor of 1.32 on average, where our limit for passing is 1.35, against the measured residual resistivities of 21 crystals with 2 to 26% of vacancies or solutes. It gave 0.6 to 1.3 times the measured value, but 3.5 times for one nitride whose perfect crystal is unstable. It put in the right order all ten pairs that differ only in amount, and whose measured values differ by over 20%. None had interstitials or exchanged atoms, and none was of NiAl, TiN, Ru, Mo, Rh or Ir.", "doubts": ["Some of these results are doubtful; see the notes after them."], "results": {"r²SCAN": {"the residual resistivity, in µΩ·cm": 165, "the same from each cell alone, µΩ·cm": [180, 154, 161], "the same from η of 0.2 to 0.6 eV, µΩ·cm": 164, "the same for the perfect crystal, which should give zero, µΩ·cm": 2.2, "states at the Fermi level, per eV and atom": 0.35, "the perfect crystal's states there": 0.27}, "PBEsol": {"the residual resistivity, in µΩ·cm": 162, "the same from each cell alone, µΩ·cm": [177, 151, 159], "the same from η of 0.2 to 0.6 eV, µΩ·cm": 161, "the same for the perfect crystal, which should give zero, µΩ·cm": 2.8, "states at the Fermi level, per eV and atom": 0.38, "the perfect crystal's states there": 0.29}, "LDA": {"the residual resistivity, in µΩ·cm": 161, "the same from each cell alone, µΩ·cm": [175, 149, 158], "the same from η of 0.2 to 0.6 eV, µΩ·cm": 160, "the same for the perfect crystal, which should give zero, µΩ·cm": 2.9, "states at the Fermi level, per eV and atom": 0.38, "the perfect crystal's states there": 0.28}}, "the methods' range, as % of their mean": 2, "the resistivity over the number of defects for each 100 of all the sites, µΩ·cm": {"r²SCAN": 14, "PBEsol": 14, "LDA": 13}, "each element's rough share of the states at the Fermi level within the atoms' spheres, in r²SCAN, %": {"Si": 11, "Pt": 89}, "the relaxed cells, in PBEsol": {"density, g/cm³": 14.4, "the perfect crystal's density, g/cm³": 12.4, "swelling over the perfect crystal with as many sites, % by volume (unsure by 0.5 points or more)": 1.7, "the largest principal strain of any cell against the perfect crystal, at equal volumes, % (unsure by up to 2 points)": 7.7, "rms move of the atoms from their sites, Å": 0.39, "shortest and typical distance from an atom of the first element to the nearest of the second, Å": {"Si–Si": [2.61, 2.8], "Si–Pt": [2.28, 2.38], "Pt–Pt": [2.55, 2.71]}}, "the first cell": {"vectors, Å": [[5.627, 3.365, -12.779], [10.949, 7.014, 6.343], [5.466, -13.854, -0.186]], "atoms, Å": [["Si", 9.14, 4.33, -7.12], ["Si", 9.79, -7.75, 2.64], ["Si", 14.67, -6.14, -7.17], ["Si", 12.11, -2.5, -9.12], ["Si", 10.18, -4.31, 2.77], ["Si", 15.05, -2.6, -6.78], ["Si", 7.24, -4.1, 0.56], ["Si", 6.71, -2.62, -2.83], ["Si", 10.37, -1.88, -3.32], ["Si", 9.51, -2.4, -0.21], ["Si", 7.18, -0.79, -5.99], ["Si", 12.11, 0.96, -9.3], ["Si", 10.17, -0.72, 2.73], ["Si", 14.96, 0.94, -6.96], ["Si", 6.58, 0.77, -2.86], ["Si", 10.15, 2.63, -3.76], ["Si", 9.05, 0.65, -0.49], ["Si", 7.25, 2.56, -6.04], ["Si", 11.89, 4.47, -9.45], ["Si", 9.87, 2.57, 2.43], ["Si", 14.92, 4.43, -7.06], ["Si", 7.25, 2.54, 0.42], ["Si", 12.14, -9.6, -2.96], ["Si", 10.21, 5.75, -3.88], ["Si", 8.96, 4.47, -0.65], ["Si", 12.74, -7.81, -6.13], ["Si", 11.83, -9.61, 3.27], ["Si", 14.53, 7.83, -6.85], ["Si", 15.66, -4.48, -3.95], ["Si", 14.5, -6.12, -0.51], ["Si", 12.81, -4.24, -5.95], ["Si", 12.0, -6.18, 3.63], ["Si", 15.6, -4.51, 2.78], ["Si", 20.06, -2.96, -7.25], ["Si", 15.71, -0.55, -3.9], ["Si", 12.85, -0.81, -6.01], ["Si", 12.3, -2.41, 3.99], ["Si", 15.42, -0.73, 2.51], ["Si", 11.99, 0.8, -3.11], ["Si", 14.71, 0.72, -0.49], ["Si", 12.87, 2.67, -6.19], ["Si", 4.5, -4.33, -3.64], ["Si", 3.82, -5.9, -0.49], ["Si", 12.7, 2.44, 0.11], ["Si", 15.68, 5.94, -3.89], ["Si", 14.72, 4.19, -0.76], ["Si", 12.72, 5.95, -6.16], ["Si", 11.92, 4.07, 3.33], ["Si", 4.51, -0.91, -3.91], ["Si", 3.6, -2.04, -0.39], ["Si", 12.2, 6.07, 0.83], ["Si", 12.07, 7.29, -2.92], ["Si", 4.44, 2.47, -9.91], ["Si", 4.54, 2.58, -3.51], ["Si", 3.68, 1.4, -0.1], ["Si", 18.44, -4.51, 0.13], ["Si", 17.19, -2.62, -2.26], ["Si", 10.12, -7.67, -11.33], ["Si", 6.44, -9.52, -2.76], ["Si", 10.12, -7.8, -3.91], ["Si", 8.69, -9.27, 0.06], ["Si", 7.35, -7.91, -6.09], ["Si", 17.56, 1.21, -3.05], ["Si", 10.38, -4.28, -10.1], ["Si", 9.48, -5.96, -6.99], ["Si", 18.42, 2.72, -6.17], ["Si", 6.67, -5.94, -2.83], ["Si", 9.76, -6.43, -0.73], ["Si", 7.48, -4.28, -6.03], ["Si", 6.51, -2.89, -9.33], ["Si", 10.01, -0.73, -10.18], ["Si", 9.35, -2.52, -6.99], ["Si", 7.4, -0.73, -12.22], ["Si", 6.5, 0.84, -9.07], ["Si", 9.89, 2.85, -10.21], ["Si", 9.31, 0.81, -6.88], ["Pt", 10.78, -9.24, -9.44], ["Pt", 9.78, 5.82, -10.34], ["Pt", 7.37, -11.15, 0.58], ["Pt", 5.64, 0.68, 0.98], ["Pt", 10.72, -8.0, -7.17], ["Pt", 7.77, 4.02, -10.27], ["Pt", 13.46, -7.78, -8.42], ["Pt", 11.05, -6.52, -9.38], ["Pt", 7.63, -7.17, 0.0], ["Pt", 10.92, -9.31, 1.15], ["Pt", 11.12, -4.23, -7.72], ["Pt", 13.53, -5.78, -10.41], ["Pt", 13.84, -4.11, -8.19], ["Pt", 11.01, -6.12, 1.41], ["Pt", 11.14, -0.7, -7.83], ["Pt", 8.29, -5.72, 2.15], ["Pt", 13.94, -0.88, -8.19], ["Pt", 11.16, -2.43, -5.46], ["Pt", 5.47, -0.98, -1.62], ["Pt", 8.34, -2.47, -4.74], ["Pt", 8.35, -0.86, -2.44], ["Pt", 7.56, -1.17, 0.11], ["Pt", 11.21, -2.53, 1.58], ["Pt", 11.09, 2.69, -8.01], ["Pt", 8.45, -2.68, 2.2], ["Pt", 13.88, 2.63, -8.43], ["Pt", 11.12, 1.0, -5.39], ["Pt", 5.59, 2.37, -1.34], ["Pt", 8.35, 0.94, -4.63], ["Pt", 8.27, 2.51, -2.05], ["Pt", 10.98, 0.79, 1.03], ["Pt", 10.98, 6.09, -7.78], ["Pt", 8.3, 0.83, 1.95], ["Pt", 13.81, 6.04, -8.49], ["Pt", 10.95, 4.15, -5.61], ["Pt", 10.48, -8.7, -1.47], ["Pt", 8.27, 4.25, -4.69], ["Pt", 13.79, -7.84, -2.66], ["Pt", 10.55, 5.85, 2.6], ["Pt", 12.68, -7.62, -0.2], ["Pt", 10.92, 3.98, 0.65], ["Pt", 16.51, -4.6, -7.94], ["Pt", 8.27, 4.27, 1.75], ["Pt", 13.57, -8.04, 3.92], ["Pt", 11.49, -6.38, -2.49], ["Pt", 16.54, -6.24, -5.39], ["Pt", 10.79, -4.3, -0.69], ["Pt", 13.84, -6.12, -4.9], ["Pt", 13.84, -4.93, -2.46], ["Pt", 13.27, -4.12, 0.12], ["Pt", 16.47, -5.66, 0.92], ["Pt", 16.69, -0.98, -7.78], ["Pt", 13.78, -6.14, 1.88], ["Pt", 13.72, -4.55, 4.15], ["Pt", 12.36, -2.77, -2.24], ["Pt", 15.08, -2.59, -1.05], ["Pt", 16.57, -2.5, -4.88], ["Pt", 10.93, -0.66, -1.38], ["Pt", 13.83, -2.55, -4.62], ["Pt", 13.88, -0.51, -2.45], ["Pt", 14.15, -2.37, 5.69], ["Pt", 13.14, -1.06, 0.08], ["Pt", 16.43, -2.66, 1.4], ["Pt", 16.57, 2.66, -7.74], ["Pt", 13.83, -2.52, 2.2], ["Pt", 13.65, -0.2, 4.19], ["Pt", 15.79, 2.57, -3.74], ["Pt", 16.91, 0.71, -5.53], ["Pt", 10.89, 2.16, -1.46], ["Pt", 13.84, 0.98, -4.78], ["Pt", 13.73, 2.36, -2.05], ["Pt", 11.78, 1.64, 3.45], ["Pt", 5.64, -6.01, -5.09], ["Pt", 10.85, 3.12, 5.42], ["Pt", 13.86, 1.11, 1.75], ["Pt", 2.88, -3.99, -1.63], ["Pt", 11.8, 4.29, -2.94], ["Pt", 16.72, 4.43, -5.47], ["Pt", 10.82, 6.19, -1.14], ["Pt", 13.85, 4.37, -4.83], ["Pt", 13.94, 5.83, -2.34], ["Pt", 5.57, -2.72, -5.15], ["Pt", 10.69, 5.86, 5.26], ["Pt", 13.73, 4.11, 1.54], ["Pt", 2.66, -1.28, -2.51], ["Pt", 14.41, 6.57, 0.14], ["Pt", 18.42, -4.09, -6.04], ["Pt", 16.54, 7.92, -4.96], ["Pt", 16.53, -4.85, -1.71], ["Pt", 13.84, 7.49, -4.61], ["Pt", 13.83, 8.64, -1.87], ["Pt", 17.33, -5.98, 3.77], ["Pt", 5.57, 0.94, -5.09], ["Pt", 5.39, -10.96, -1.22], ["Pt", 2.84, 1.12, -4.13], ["Pt", 8.35, -10.82, -2.03], ["Pt", 8.52, -9.7, -7.33], ["Pt", 18.91, -1.29, -5.88], ["Pt", 10.85, -9.85, -12.01], ["Pt", 16.66, -0.38, -1.46], ["Pt", 19.05, -2.78, -3.69], ["Pt", 8.38, -7.32, -8.57], ["Pt", 10.96, -9.72, -5.13], ["Pt", 5.41, -7.61, -1.62], ["Pt", 8.2, -9.66, -4.64], ["Pt", 8.12, -7.8, -2.56], ["Pt", 5.58, -8.94, 0.81], ["Pt", 16.56, 2.57, -1.11], ["Pt", 8.56, -5.68, -10.76], ["Pt", 8.41, -4.19, -8.39], ["Pt", 10.18, -4.21, -3.45], ["Pt", 11.11, -5.99, -5.25], ["Pt", 5.56, -4.28, -1.39], ["Pt", 8.37, -6.09, -4.79], ["Pt", 8.22, -4.32, -1.61], ["Pt", 5.52, -5.8, 1.29], ["Pt", 5.69, -1.13, -7.89], ["Pt", 8.42, -2.6, -10.9], ["Pt", 8.39, -0.82, -8.38], ["Pt", 2.07, -0.26, -0.07], ["Pt", 5.42, -2.41, 1.2], ["Pt", 5.47, 2.37, -7.62], ["Pt", 8.32, 1.01, -10.78], ["Pt", 8.29, 2.41, -8.23]]}, "notes_on_the_results": {"doubts": ["Even with no defects, the shaken crystal's atoms ended 0.10 Å (rms) from the sites that another functional gave, so the host is unstable, or its structure depends on the functional. Its own distortion is in these values and in the perfect crystal's.", "In our other runs, in r²SCAN, this crystal distorted throughout a point defect's cell, so part of the value may come from the host's own distortion.", "In the relaxation up to 16% of a cell's atoms on sites moved by over 0.6 Å, so the lattice has partly rebuilt itself, and the name says only how it began.", "A cell changed its shape by 8%, which a film's surroundings might not allow."]}, "run_times": ["relaxations with the learned potential PET-MAD, and not DFT, 4 runs (200 atoms): 63 to 1,943 s each on 4 vCPUs (AMD EPYC, Intel Xeon).", "PBEsol relaxation, in VASP, 11 runs (200 atoms): 480 to 6,592 s each on 32 vCPUs (AMD EPYC, Intel Xeon).", "r²SCAN single point with optical matrix elements, in VASP, 6 runs (200 atoms): 1,294 to 4,883 s each on 32 vCPUs (AMD EPYC, Intel Xeon).", "PBEsol single point with optical matrix elements, in VASP, 6 runs (200 atoms): 803 to 2,282 s each on 32 vCPUs (AMD EPYC, Intel Xeon).", "LDA single point with optical matrix elements, in VASP, 6 runs (200 atoms): 789 to 1,953 s each on 32 vCPUs (AMD EPYC, Intel Xeon)."]}